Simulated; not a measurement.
{"step": "CH3NC(CH3)NCH2* → CH3NC(CH3)N* + CH2*", "face": "NiSi(010)", "about": "Part of a network of reactions for the thermal atomic layer deposition of NiSi on itself. The slab was cut from the crystal at rev-vdW-DF2's lattice (a = 5.156, b = 3.364, c = 5.600 Å), and is 6.7 Å thick, with its lowest 40% of atoms held and Ni and Si outermost. In rev-vdW-DF2 its surface energy is 16% above that of the lowest face that was tried, (111), at chemical potentials midway between those of the film's equilibria with its two neighbouring solids. In rev-vdW-DF2's tests of this slab with Cl, CO and an adatom, a finer k-mesh than the energies' moved an energy of adsorption by up to 0.01 eV (0.9%), a wider cell (where the site was the same) by 0.05 eV (3.9%), and more held layers by 0.03 eV (2.3%), where the percentages are of those energies' mean size. Large adsorbates in the wide cell also shift the top atoms sideways, by up to 0.5 Å, which those tests don't cover. ", "method": "Plane-wave PAW DFT in our DFT code. rev-vdW-DF2 made the structures and vibrations, from starts that learned potentials proposed, and r²SCAN+rVV10, optB88-vdW and RPBE are single points on those structures. optB88-vdW is close kin to rev-vdW-DF2, so their agreement shows little, and RPBE has no dispersion, so it binds large fragments too weakly. A star marks what is adsorbed. Each fragment is alone in its cell on a clean face, where a film that grows is crowded and rough. Energies are electronic, with no zero-point energy unless they say so. The slab is Ni40Si40, with its lowest 32 atoms held, in a cell of 1.16 nm² by 25 Å, with a dipole correction. Its k-mesh is 2×2 shifted for structures and 3×3 shifted for energies, which are extrapolated from a Gaussian smearing of 0.2 eV. Each energy had a search for lower electronic states. rev-vdW-DF2's also tested for a magnet, and the other methods have spin only where it found one. Wavenumbers are with the slab held still, so by the reduced mass the stretch of a bond to one of its atoms is too low, by up to about half where that atom is much the lighter. Reactants and products are each at their lowest found, and apart, from runs that aren't among those timed here. Free molecules and solids were relaxed in rev-vdW-DF2 too, in cells and meshes of their own, and each method has one cutoff for them and the slab. Atoms count as bonded within 1.22 times the sum of their covalent radii plus 0.1 Å, and hollows of different stacking aren't told apart.", "search": "The learned potential PET-MAD began 18 scans and 40 guesses with the bonds half made, and refined the lowest, which it also tried at 24 other places. Another learned potential climbed from 32 copies of the lowest tops. DFT tried 2 of the lowest paths, and a lower one may exist. Moves between sites and conformers are taken to be faster than the step. One calculator jumped between all these structures, which is the likely cause of any warning on its trajectory's energy.", "known_errors": ["Against 15 barriers of small molecules on Ru, Rh, Ir and NiAl, derived from measurements (three are those of functionals that match molecular beams, one of them RPBE), the mean absolute error was 0.41 eV (46% of the mean size) in rev-vdW-DF2, 0.50 (55%) in r²SCAN+rVV10, 0.35 (39%) in optB88-vdW and 0.16 (18%) in RPBE. On average rev-vdW-DF2 put the 7 from the gas 0.56 eV (77%) too low, the 5 splittings on the surface 0.29 eV (31%) too low and the 3 recombinations 0.28 eV (22%) too high. In rev-vdW-DF2, 29 differences between them of over 0.2 eV (0.87 on average) were 58% off, and 86% had the right sign. So rev-vdW-DF2 missed our pass mark (0.2 eV and 25%, with differences under 50% off and 85% right in sign). RPBE met it. Trends between faces are barely tested. No measured case had a halogen, a precursor or a large ligand, or was on Mo or a silicide.", "A random 162 steps were searched again on PET-MAD alone, about three times as hard and from another seed. In rev-vdW-DF2 its top was over 0.1 eV lower (about 14% of a typical barrier) in 24, and that much higher in 11. Only 10 of the lower ones were converged saddles that lead to the products, and those were at most 0.5 eV lower.", "As a test of the program alone, VASP made r²SCAN+rVV10 single points on the same structures for 1099 steps of smaller fragments without spin. Its barriers differed from our DFT code's by a mean 0.004 eV (0.6% of their mean size), and by at most 0.03."], "outcome": "The top is a saddle that was converged on DFT's forces, with a negative curvature along its mode. DFT relaxations from its two sides gave the structures before and after it. Those could stop at 0.05 eV/Å, so either may be a shelf and no true minimum.", "top_above_the_reactants_eV": {"rev-vdW-DF2": 1.4, "r²SCAN+rVV10": 1.43, "optB88-vdW": 1.31, "RPBE": 1.3, "range": "0.13 eV, 10% of their mean size (0.12 eV without RPBE)"}, "top_above_the_free_molecule_eV": {"rev-vdW-DF2": -2.45, "r²SCAN+rVV10": -2.95, "optB88-vdW": -2.52, "RPBE": -1.11, "range": "1.84 eV, 82% of their mean size (0.50 eV without RPBE)", "signs": "agree"}, "reaction_energy_eV": {"rev-vdW-DF2": -0.15, "r²SCAN+rVV10": -0.21, "optB88-vdW": -0.2, "RPBE": -0.23, "range": "0.08 eV, 41% of their mean size (0.06 eV without RPBE)", "signs": "agree"}, "rates": {"about": "By transition-state theory, at kT/h over the highest in free energy of the top and the two sides, with no tunnelling, diffusion or count of equivalent paths. Where two fragments meet, a constant is per site, and is to be multiplied by both coverages. The adsorbate's atoms vibrate harmonically on a rigid slab, with imaginary modes and those under 50 cm⁻¹ raised to that, which understates the entropy of what is loosely bound.", "°C": [200, 300, 400], "forward": {"rev-vdW-DF2_zero_point_change_to_the_top_eV": -0.13, "rev-vdW-DF2_prefactor_over_the_top_at_300_°C_per_s": "4.1e+13", "log10_rate_constant_per_s": {"rev-vdW-DF2": [0.0, 2.5, 4.3], "r²SCAN+rVV10": [-0.3, 2.2, 4.0], "optB88-vdW": [1.0, 3.3, 4.9], "RPBE": [1.1, 3.4, 5.0], "range": [1.4, 1.2, 1.0], "range_without_RPBE": [1.3, 1.1, 0.9]}}, "backward": {"rev-vdW-DF2_zero_point_change_to_the_top_eV": -0.04, "rev-vdW-DF2_prefactor_over_the_top_at_300_°C_per_s": "1.7e+13", "log10_rate_constant_per_s": {"rev-vdW-DF2": [-2.8, 0.1, 2.1], "r²SCAN+rVV10": [-3.9, -0.8, 1.3], "optB88-vdW": [-2.4, 0.4, 2.3], "RPBE": [-2.7, 0.2, 2.2], "range": [1.5, 1.2, 1.0], "range_without_RPBE": [1.5, 1.2, 1.0]}}, "from_the_gas": {"about": "Of an ideal gas that is trapped at every collision, and then either leaves or takes this step, on 15 sites a nm².", "collisions_per_site_and_s_at_10_Pa": [8800.0, 8000.0, 7400.0], "log10_chance_per_collision": {"rev-vdW-DF2": [0.0, 0.0, 0.0], "r²SCAN+rVV10": [0.0, 0.0, 0.0], "optB88-vdW": [0.0, 0.0, 0.0], "RPBE": [0.0, 0.0, 0.0], "range": [0.0, 0.0, 0.0], "range_without_RPBE": [0.0, 0.0, 0.0]}}}, "in_rev-vdW-DF2": {"apart": {"CH3NC(CH3)NCH2*": "C to 1 Si; N to 1 Si (×2)", "CH2*": "C to 2 Si", "CH3NC(CH3)N*": "N to 1 Ni; N to 2 Si"}, "along_the_path": {"before": {"eV_against_the_top_on_the_structures_mesh": -1.38, "parting_C1–N4_Å": 1.48, "bonded": "C to 1 Si; N to 1 Si (×2)"}, "top": {"eV_against_the_top_on_the_structures_mesh": 0.0, "parting_C1–N4_Å": 2.4, "bonded": "C to 1 Si; N to 1 Si (×2)"}, "after": {"eV_against_the_top_on_the_structures_mesh": -0.58, "parting_C1–N4_Å": 4.27, "bonded": "C to 1 Ni and 1 Si; N to 1 Si (×2)"}}, "at_the_top": {"bonds_to_the_slab_Å": {"C1–Si(s)": [1.83], "N4–Si(s)": [1.73], "N10–Si(s)": [1.82]}, "own_bonds_Å": {"N4–C5": 1.3, "C5–C6": 1.51, "C5–N10": 1.38, "N10–C11": 1.47}, "bader_charge_e": -2.05, "bader_charges_e": {"C1": -0.76, "N4": -1.52, "C5": 1.05, "C6": 0.02, "N10": -1.39, "C11": 0.32}, "work_function_eV": {"clean": 5.01, "with_it": 4.08}, "largest_move_of_a_slab_atom_Å": 0.18, "wavenumbers_cm-1": "204i 61 91 109 125 147 186 217 243 271 326 383 469 557 558 592 649 690 778 867 997 1006 1075 1081 1137 1274 1323 1347 1404 1411 1417 1440 1447 1514 2923 2947 2987 3000 3006 3012 3067 3112", "structure_Å": "C1 0.00 0.00 1.75; H2 -0.66 -0.27 2.58; H3 0.99 0.36 2.05; N4 0.77 -2.27 1.62; C5 0.25 -3.24 2.32; C6 0.03 -3.03 3.79; H7 0.63 -3.74 4.38; H8 -1.02 -3.19 4.07; H9 0.34 -2.02 4.06; N10 -0.12 -4.45 1.77; C11 -0.48 -5.55 2.67; H12 -1.40 -5.34 3.25; H13 -0.66 -6.45 2.08; H14 0.35 -5.77 3.37; Si(s) -0.71 0.37 0.11; Si(s) 1.44 -2.13 0.04; Si(s) -0.68 -4.60 0.05"}}, "notes": ["No barrier was sought between the gas and its adsorbed state."], "run_times": ["a search for a fragment's poses with the learned potential PET-MAD (94 atoms): 696 s on 16 vCPUs (Intel Xeon).", "a search for a step's saddles with the learned potential PET-MAD (94 atoms): 1,068 s on 16 vCPUs (Intel Xeon).", "rev-vdW-DF2 search for a saddle and its ends in our DFT code, with the learned potential PET-MAD choosing the steps (94 atoms): 1,407 s on 16 vCPUs (Intel Xeon).", "rev-vdW-DF2 relaxation of a slab in our DFT code (80 atoms): 40 s on 16 vCPUs (Intel Xeon).", "rev-vdW-DF2 single point on a slab in our DFT code, with a search for lower electronic states, 3 runs (80 to 94 atoms): 38 to 545 s each on 16 vCPUs (AMD EPYC, Intel Xeon).", "r²SCAN+rVV10 single point on a slab in our DFT code, with a search for lower electronic states, 2 runs (80 to 94 atoms): 295 to 477 s each on 16 vCPUs (Intel Xeon).", "optB88-vdW single point on a slab in our DFT code, with a search for lower electronic states, 2 runs (80 to 94 atoms): 35 to 207 s each on 16 vCPUs (AMD EPYC, Intel Xeon).", "RPBE single point on a slab in our DFT code, with a search for lower electronic states, 2 runs (80 to 94 atoms): 28 to 58 s each on 16 vCPUs (AMD EPYC).", "searches for saddles and their ends with a learned potential, and not DFT (94 atoms): 11 s on one shared H100.", "rev-vdW-DF2 force constants of an adsorbate by finite differences in our DFT code, 3 runs (94 atoms): 421 to 639 s each on 16 vCPUs (AMD EPYC, Intel Xeon)."]}